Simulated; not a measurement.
{"formula": "SnNTe", "space_group": "P2_1/c", "property": "spin–orbit splittings at the band edges", "method": {"name": "r²SCAN with spin–orbit coupling", "program": "dft", "known_error": "In our tests on 11 semiconductors with no atom heavier than tellurium, r²SCAN's split-off energies were typically 5% under the measured ones (in Carrier and Wei, arXiv:cond-mat/0403409), while its gaps are usually too narrow, and its spin splittings have had only one test against measurement (Sakano et al., arXiv:1205.3005)."}, "notes": ["The bands, and so the gap, were made self-consistent with spin–orbit coupling, with no atom moved.", "The crystal has an inversion, which with time reversal keeps every level twofold, so no band's spins are split.", "Coordinates of k are in the reciprocal axes of the conventional cell.", "The remaining notes are on the crystal's structure and ground state.", "Without spin–orbit coupling, a narrow gap in r²SCAN+rVV10 of a compound of Sb, Te, Hg or Tl can be too wide as well as too narrow.", "With spin–orbit coupling a gap in r²SCAN+rVV10 is usually too narrow, so it needn't be nearer the real one than the gap without."], "values": {"r²SCAN_gap_without_the_coupling_eV": 0.75, "r²SCAN_gap_with_the_coupling_eV": 0.58, "valence_top_at": "near k = (0.23, 0, −0.19)", "conduction_bottom_at": "near k = (0.32, 0, −0.18)", "valence_spin_splitting_meV": 0, "valence_spin_splitting_coefficient_α_eV_Å": 0, "conduction_spin_splitting_meV": 0, "conduction_spin_splitting_coefficient_α_eV_Å": 0}, "structure": {"cell": {"a": 9.762, "b": 4.502, "c": 9.012, "beta": 102.69}, "sites": [["Sn", "4e", 0.1399, 0.2483, 0.4075], ["N", "4e", 0.4854, 0.0978, 0.9638], ["Te", "4e", 0.1641, 0.7505, 0.164]], "relaxed_in": "r²SCAN+rVV10", "starting_structure": "a calculated one from the Alexandria database"}, "ground_state": {"method": "r²SCAN+rVV10", "program": "dft", "energy_above_hull_meV_per_atom": 77, "magnetic_order": "none"}, "notes_on_the_results": {"notes": ["Without the coupling, neither edge is a threefold level that lies clear of the other bands, so no split-off energy is given."]}, "run_times": {"this_property": ["r²SCAN single point, 2 runs (12 atoms): 10 s (30 k-points) and 18 s (100 k-points) on 4 vCPUs (AMD EPYC).", "r²SCAN single point with band energies, 5 runs (12 atoms, 72 k-points): from 9 s (bands at 42 k-points) to 13 s (bands at 83 k-points) on 16 vCPUs, summing to 56 s.", "r²SCAN single point with band energies (12 atoms, 72 k-points, bands at 11 k-points): 17 s on 4 vCPUs (AMD EPYC).", "r²SCAN+SOC single point with band energies (12 atoms, 36 k-points, with a search for the band edges over many further k-points): 17 s on 16 vCPUs (AMD EPYC).", "Together these used 22 vCPU-minutes."]}}